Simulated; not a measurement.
{"material": "amorphous SiO₂/largely crystalline HfO₂ with an oxide layer of 75% Na and 25% Li", "family": "dipole layers between amorphous silica and largely crystalline hafnia", "design": {"dopant": "Li", "codopant": "Na", "share": 75}, "added_cations_1e14_per_cm2": {"Li": 1.81, "Na": 5.44}, "method": "Learned potentials made this structure. NEP89 quenched the two films, and PET-MAD relaxed them, and then, with every mass set to 25 u, melted the middle of the stack at 5000 K, held it at 3200 K for 4.5 ps, cooled it to 1400 K in 9 ps and then to 100 K, and relaxed it. r²SCAN at 500 eV (PAW, Γ point, dipole correction) then relaxed it for up to 12 steps, towards 0.12 eV/Å. Atoms tagged 0 stayed where the potentials put them, and those tagged 2 moved as one body. The undoped stacks' and crystalline oxides' values were calculated beforehand in the DFT code, with the same PAW files. A threshold shift is the vacuum step of a blank, which is the same stack with a layer of HfO₂, less this stack's.", "check_against_measurements": "This method missed its check: for six elements, differences between mean shifts were 0.32 V off, where 0.25 was allowed and predicting no change gives 0.44. That supports a large change's direction, and not its size. The other quantities are unchecked. No measured shift was compared for Li. No measured shift was compared for Na.", "limits": "There is no silicon channel, gate metal or fixed charge, and the layer was put at the interface by hand. The potentials have no explicit long-range electrostatics. PET-MAD's energies favour large dipoles more than r²SCAN's do, so it probably exaggerates differences between layers. The slab's free faces can set its gap. The melt's height is fixed by an assumed volume for each oxide, which the added thickness mostly repeats.", "note": "This is one small glass. Its step scatters from glass to glass by 0.6 to 1.2 V, depending on the layer, so only the mean of many is a prediction. A state's shares are as the DFT code divides it among the atoms, and another division would give other shares.", "zero_of_the_shifts": "The blank only adds HfO₂ to HfO₂, which should shift nothing, yet its vacuum step lies 0.26 ± 0.05 V from that of the stack with no layer, for an unknown cause. So the zero of these shifts is unsure by about that much, and those from the blank were mostly more negative than the measured ones.", "threshold_shift_of_all_cells_V": {"mean": -1.454, "standard_error": 0.088, "cells": 125, "mean_from_the_stack_with_no_layer": -1.189}, "r2SCAN": {"vacuum_step_hafnia_less_silica_eV": -1.124, "slab_gap_eV": 3.587, "highest_filled_state_shares": {"O": 0.95, "Si": 0.01, "Hf": 0.04, "Na": 0.01, "Li": 0.0}, "lowest_empty_state_shares": {"O": 0.39, "Si": 0.0, "Hf": 0.61, "Na": 0.0, "Li": 0.0}, "threshold_shift_V": 0.126, "largest_force_left_eV_per_angstrom": 0.141, "dopants": {"Li": {"effective_coordination_number": 3.77, "oxygen_bond_angstrom": 2.05, "share_of_its_oxygens_on_Si": 0.75, "share_of_its_oxygens_on_Hf": 0.62}, "Na": {"effective_coordination_number": 4.29, "oxygen_bond_angstrom": 2.397, "share_of_its_oxygens_on_Si": 0.62, "share_of_its_oxygens_on_Hf": 0.65}}, "Si_O_Si_bridges": 42, "oxygens_on_one_Si": 12, "O_O_bonds": 0}, "structure_from_the_learned_potentials": {"cell_angstrom": [10.5, 10.5, 28.0], "elements": "O O Si Si Si Si O Si O O O Si O O O O O O O O Si Si Si Si O O O O O O O Si O O O O O O Si O Si O O O Si Si Si Si O O Si Si Si O O O Si O O O O O O Si Si Si O O O O O O Hf O O O Hf O Hf O O Hf Hf O Hf O O O O Hf O Hf Hf O O O O O O O O O O O O O O O O Hf O O Hf Hf O Hf O O O O Hf Hf Hf O Hf Hf Hf Hf O O O O O O Hf O O O O Hf Hf O O Hf O Na Na O Na Na O Na Li Li Na O", "tags": "010000111110011101010010010000100010011011011011111011111011000100110000112111222221222122211122112221212111111212222112121212211211222112112121111111111111", "positions_angstrom": [[1.488, 1.186, 6.945], [3.253, 1.428, 12.966], [5.208, 3.607, 6.289], [2.001, 6.512, 8.51], [0.108, 1.765, 7.639], [2.524, 10.424, 6.719], [5.886, 5.892, 11.989], [7.625, 9.337, 12.741], [3.806, 1.158, 10.285], [4.574, 3.277, 11.801], [6.823, 9.64, 14.111], [10.142, 4.735, 7.939], [2.964, 9.984, 8.238], [7.124, 7.534, 10.142], [5.222, 9.396, 9.704], [4.701, 1.563, 15.518], [0.076, 7.246, 5.145], [10.073, 1.575, 14.212], [6.92, 10.474, 6.157], [6.221, 2.916, 17.538], [5.449, 0.636, 6.491], [6.545, 5.991, 6.43], [4.792, 4.858, 11.318], [3.738, 6.014, 6.154], [5.057, 3.62, 7.905], [6.425, 4.096, 10.234], [7.717, 6.801, 5.675], [5.443, 2.107, 5.812], [2.614, 6.814, 5.321], [1.752, 9.341, 5.787], [2.208, 7.021, 10.034], [5.653, 4.68, 8.968], [9.348, 0.839, 7.13], [1.266, 7.563, 7.514], [7.714, 7.703, 12.634], [9.539, 5.99, 7.119], [3.376, 6.123, 7.739], [2.246, 0.192, 16.178], [9.694, 4.742, 10.845], [9.103, 8.836, 6.26], [3.281, 1.415, 16.412], [0.249, 1.749, 9.257], [10.342, 3.314, 7.159], [0.345, 0.801, 11.727], [6.165, 2.004, 16.131], [9.23, 7.217, 6.074], [3.384, 2.127, 11.574], [10.41, 0.352, 13.268], [4.373, 5.273, 9.806], [9.267, 4.594, 9.29], [0.491, 2.109, 10.826], [4.172, 0.146, 9.116], [1.998, 6.278, 11.479], [9.816, 3.173, 11.322], [8.506, 5.569, 11.558], [0.59, 5.439, 11.298], [7.249, 6.622, 11.508], [7.96, 9.428, 8.354], [1.956, 2.788, 11.054], [7.253, 9.91, 11.195], [6.523, 4.466, 5.863], [3.907, 4.44, 5.726], [3.986, 0.092, 5.972], [6.866, 9.117, 9.744], [1.427, 7.761, 5.897], [8.323, 10.082, 6.928], [7.266, 0.873, 16.567], [6.633, 3.116, 15.058], [5.176, 6.732, 5.964], [1.083, 5.178, 8.55], [6.45, 5.825, 8.081], [5.37, 0.556, 8.111], [9.094, 6.992, 16.722], [3.32, 5.434, 12.039], [7.485, 4.305, 21.032], [9.12, 9.874, 12.969], [4.068, 9.894, 18.571], [1.591, 3.21, 18.546], [7.485, 8.086, 22.411], [0.49, 6.84, 20.83], [3.985, 4.311, 21.042], [5.736, 5.422, 21.316], [3.983, 8.089, 22.417], [8.769, 10.355, 19.149], [5.735, 0.178, 21.324], [0.485, 4.31, 21.042], [9.235, 1.54, 22.804], [9.832, 8.069, 15.254], [2.234, 1.545, 22.811], [3.985, 2.841, 22.435], [5.735, 1.542, 22.802], [0.95, 7.36, 18.759], [7.533, 8.569, 19.004], [1.888, 5.023, 15.071], [2.235, 9.237, 22.848], [2.235, 3.99, 22.855], [3.974, 4.858, 17.314], [7.595, 8.504, 16.943], [9.231, 3.986, 22.853], [0.488, 9.564, 21.032], [3.977, 1.592, 20.849], [4.735, 5.007, 14.637], [2.234, 6.795, 22.795], [3.888, 1.316, 17.891], [7.484, 1.588, 20.846], [4.543, 7.901, 14.127], [7.805, 5.595, 16.159], [2.849, 8.201, 18.582], [5.665, 5.387, 19.294], [5.865, 4.887, 16.246], [9.379, 2.227, 18.165], [3.973, 6.84, 20.831], [5.715, 8.466, 15.58], [0.487, 8.087, 22.416], [5.737, 9.233, 22.843], [2.235, 0.183, 21.329], [7.485, 9.56, 21.025], [2.106, 0.194, 19.278], [5.372, 6.825, 16.706], [3.983, 9.564, 21.032], [1.16, 9.021, 15.738], [0.485, 2.84, 22.436], [4.301, 6.592, 18.589], [9.236, 6.79, 22.784], [7.585, 1.446, 18.571], [9.235, 5.421, 21.316], [2.235, 5.427, 21.32], [3.186, 6.348, 14.257], [5.974, 0.224, 19.216], [5.738, 3.987, 22.854], [2.396, 7.579, 15.645], [2.429, 2.751, 16.137], [5.733, 6.793, 22.782], [0.487, 1.592, 20.849], [7.485, 2.838, 22.432], [2.324, 5.759, 19.114], [9.089, 7.277, 18.805], [9.234, 9.231, 22.842], [0.387, 5.995, 17.345], [0.712, 1.59, 18.761], [9.236, 0.177, 21.325], [4.662, 9.557, 16.712], [7.483, 6.834, 20.828], [2.03, 4.579, 17.042], [1.006, 9.807, 13.826], [8.91, 2.942, 15.568], [1.565, 2.829, 14.09], [0.352, 8.828, 17.561], [7.285, 2.406, 11.312], [4.303, 3.176, 19.023], [5.548, 8.238, 19.028], [10.154, 7.648, 13.115], [4.762, 3.041, 14.031], [8.242, 9.92, 15.624], [3.24, 9.688, 13.241], [1.856, 7.218, 12.763]]}, "structure_after_r2SCAN": {"cell_angstrom": [10.5, 10.5, 28.0], "elements": "O O Si Si Si Si O Si O O O Si O O O O O O O O Si Si Si Si O O O O O O O Si O O O O O O Si O Si O O O Si Si Si Si O O Si Si Si O O O Si O O O O O O Si Si Si O O O O O O Hf O O O Hf O Hf O O Hf Hf O Hf O O O O Hf O Hf Hf O O O O O O O O O O O O O O O O Hf O O Hf Hf O Hf O O O O Hf Hf Hf O Hf Hf Hf Hf O O O O O O Hf O O O O Hf Hf O O Hf O Na Na O Na Na O Na Li Li Na O", "tags": "010000111110011101010010010000100010011011011011111011111011000100110000112111222221222122211122112221212111111212222112121212211211222112112121111111111111", "positions_angstrom": [[1.488, 1.186, 6.945], [3.116, 1.534, 12.891], [5.208, 3.607, 6.289], [2.001, 6.512, 8.51], [0.108, 1.765, 7.639], [2.524, 10.424, 6.719], [5.79, 5.934, 11.968], [7.583, 9.382, 12.619], [3.775, 1.166, 10.267], [4.473, 3.352, 11.757], [6.738, 9.758, 13.937], [10.142, 4.735, 7.939], [2.964, 9.984, 8.238], [7.077, 7.527, 10.086], [5.188, 9.379, 9.682], [4.506, 1.636, 15.259], [0.076, 7.246, 5.145], [9.861, 1.589, 14.141], [6.92, 10.474, 6.157], [6.072, 3.046, 17.138], [5.449, 0.636, 6.491], [6.545, 5.991, 6.43], [4.675, 4.932, 11.29], [3.738, 6.014, 6.154], [5.057, 3.62, 7.905], [6.423, 4.116, 10.235], [7.717, 6.801, 5.675], [5.443, 2.107, 5.812], [2.614, 6.814, 5.321], [1.752, 9.341, 5.787], [2.188, 7.107, 9.994], [5.653, 4.68, 8.968], [9.348, 0.839, 7.13], [1.266, 7.563, 7.514], [7.616, 7.738, 12.586], [9.539, 5.99, 7.119], [3.376, 6.123, 7.739], [2.023, 0.28, 16.161], [9.628, 4.821, 10.834], [9.103, 8.836, 6.26], [3.096, 1.514, 16.183], [0.19, 1.779, 9.249], [10.342, 3.314, 7.159], [0.312, 0.894, 11.699], [6.005, 2.059, 15.777], [9.23, 7.217, 6.074], [3.316, 2.185, 11.484], [10.313, 0.4, 13.196], [4.348, 5.302, 9.76], [9.248, 4.64, 9.28], [0.443, 2.191, 10.79], [4.172, 0.146, 9.116], [1.914, 6.403, 11.43], [9.856, 3.294, 11.359], [8.396, 5.566, 11.572], [0.456, 5.659, 11.267], [7.157, 6.65, 11.464], [7.96, 9.428, 8.354], [1.92, 2.869, 10.931], [7.249, 9.91, 11.092], [6.523, 4.466, 5.863], [3.907, 4.44, 5.726], [3.986, 0.092, 5.972], [6.842, 9.12, 9.69], [1.427, 7.761, 5.897], [8.323, 10.082, 6.928], [7.048, 0.915, 16.297], [6.522, 3.079, 14.638], [5.176, 6.732, 5.964], [1.083, 5.178, 8.55], [6.45, 5.825, 8.081], [5.37, 0.556, 8.111], [8.95, 7.017, 16.434], [3.193, 5.498, 11.959], [7.292, 4.394, 20.716], [9.101, 9.844, 12.862], [3.861, 10.01, 18.275], [1.392, 3.265, 18.242], [7.293, 8.175, 22.095], [0.298, 6.928, 20.514], [3.793, 4.4, 20.726], [5.543, 5.51, 20.999], [3.791, 8.178, 22.101], [8.55, 10.409, 18.817], [5.543, 0.266, 21.008], [0.293, 4.399, 20.725], [9.042, 1.629, 22.488], [9.837, 7.997, 14.996], [2.042, 1.634, 22.495], [3.792, 2.93, 22.119], [5.543, 1.631, 22.485], [0.773, 7.416, 18.486], [7.365, 8.6, 18.714], [1.712, 5.108, 14.789], [2.043, 9.326, 22.532], [2.043, 4.078, 22.538], [3.787, 4.962, 16.996], [7.471, 8.544, 16.639], [9.039, 4.074, 22.537], [0.296, 9.653, 20.715], [3.785, 1.681, 20.532], [4.612, 5.013, 14.384], [2.041, 6.884, 22.479], [3.754, 1.458, 17.642], [7.291, 1.676, 20.53], [4.444, 7.994, 13.901], [7.694, 5.58, 15.867], [2.656, 8.292, 18.336], [5.474, 5.471, 18.969], [5.738, 4.941, 15.987], [9.184, 2.283, 17.852], [3.781, 6.929, 20.515], [5.604, 8.579, 15.35], [0.295, 8.176, 22.1], [5.545, 9.322, 22.527], [2.043, 0.272, 21.013], [7.293, 9.649, 20.709], [1.932, 0.285, 18.983], [5.26, 6.876, 16.404], [3.791, 9.653, 20.715], [1.08, 9.021, 15.568], [0.293, 2.929, 22.12], [4.12, 6.696, 18.268], [9.044, 6.879, 22.467], [7.39, 1.497, 18.272], [9.043, 5.51, 20.999], [2.042, 5.516, 21.004], [3.111, 6.426, 14.137], [5.767, 0.327, 18.917], [5.546, 4.076, 22.538], [2.352, 7.585, 15.606], [2.244, 2.831, 15.839], [5.541, 6.882, 22.466], [0.294, 1.681, 20.533], [7.293, 2.927, 22.116], [2.145, 5.824, 18.801], [8.904, 7.285, 18.526], [9.042, 9.319, 22.525], [0.206, 6.033, 17.078], [0.534, 1.634, 18.407], [9.044, 0.266, 21.008], [4.487, 9.654, 16.427], [7.291, 6.923, 20.511], [1.847, 4.658, 16.768], [0.974, 9.934, 13.751], [8.787, 3.066, 15.493], [1.304, 2.965, 13.835], [0.138, 8.888, 17.318], [7.077, 3.212, 12.212], [4.152, 3.311, 18.724], [5.377, 8.328, 18.703], [10.048, 7.589, 12.876], [4.376, 3.022, 13.839], [8.112, 10.1, 15.383], [3.123, 9.744, 12.968], [1.826, 7.386, 12.682]]}, "run_times": ["melt and quench of 2 cells with the learned potential PET-MAD, 64 runs (156 atoms): 2,071 to 7,393 s each on 4 vCPUs (AMD EPYC, Intel Xeon).", "r²SCAN relaxation, 126 runs (156 atoms): 105 to 1,042 s each on 16 vCPUs (AMD EPYC, Intel Xeon).", "HSE06 single point, 4 runs (156 atoms): 309 to 415 s each on 16 vCPUs (AMD EPYC)."]}